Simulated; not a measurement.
{"formula": "C28H34N8O8S2", "space_group": "P-1", "property": "Bader charges", "method": {"name": "r²SCAN+rVV10, with Bader's analysis of the density", "program": "our DFT code", "known_error": "In our tests on over 100 crystals, our DFT code's and VASP's mean charges of an element differed by 0.01 e in the median, and by about 0.3 e at most, in perchlorates, where our DFT code's match a calculation with all the electrons."}, "notes": ["Sites are numbered by element in the order of the structure's list, and are given only where an element's atoms differ by 0.05 e or more.", "A Bader charge is not an oxidation state: in a salt it's usually smaller, and in an alloy it also counts how the atoms share the space.", "Our own script averages the atoms' charges, and gives any maximum of the density on a bond between two like atoms of a non-metal or metalloid to those atoms.", "The remaining notes are on the crystal's structure and ground state.", "In a crystal of molecules, the gap in r²SCAN+rVV10 was typically 35 to 45% narrower than by G₀W₀ in our tests."], "structure": {"cell": {"a": 6.039, "b": 7.249, "c": 17.479, "alpha": 88.76, "beta": 98.18, "gamma": 97.16}, "sites": [["C", "2i", -0.0013, 0.263, 0.303], ["C", "2i", 0.0433, 0.6771, 0.6264], ["C", "2i", 0.0632, 0.2429, 0.0771], ["C", "2i", 0.1254, 0.4359, 0.4205], ["C", "2i", 0.127, 0.2462, 0.7309], ["C", "2i", 0.1425, 0.1994, 0.6559], ["C", "2i", 0.2081, 0.3145, 0.2785], ["C", "2i", 0.3011, 0.2162, 0.7897], ["C", "2i", 0.3363, 0.4843, 0.3965], ["C", "2i", 0.3314, 0.1235, 0.6389], ["C", "2i", 0.3767, 0.4249, 0.3253], ["C", "2i", 0.4756, 0.9846, 0.457], ["C", "2i", 0.4946, 0.9067, 0.3024], ["C", "2i", 0.4891, 0.1404, 0.7731], ["H", "2i", -0.0191, 0.306, 0.744], ["H", "2i", 0.0111, 0.2211, 0.6089], ["H", "2i", 0.0641, 0.5241, 0.0781], ["H", "2i", 0.1317, 0.8234, 0.7338], ["H", "2i", 0.1132, 0.9718, 0.0771], ["H", "2i", 0.2048, 0.7148, 0.6066], ["H", "2i", 0.2357, 0.9238, 0.9217], ["H", "2i", 0.2393, 0.6871, 0.9049], ["H", "2i", 0.2407, 0.2672, 0.2232], ["H", "2i", 0.3263, 0.4487, 0.0791], ["H", "2i", 0.3187, 0.1261, 0.0419], ["H", "2i", 0.3264, 0.8825, 0.443], ["H", "2i", 0.3473, 0.9656, 0.3145], ["H", "2i", 0.3765, 0.8822, 0.181], ["H", "2i", 0.4664, 0.5686, 0.4343], ["H", "2i", 0.4461, 0.1153, 0.4268], ["H", "2i", 0.4611, 0.5348, 0.6938], ["O", "2i", 0.0476, 0.2545, 0.8945], ["O", "2i", 0.3306, 0.0842, 0.5636], ["O", "2i", 0.3749, 0.4831, 0.8906], ["O", "2i", 0.4257, 0.1685, 0.936], ["N", "2i", 0.099, 0.5115, 0.4919], ["N", "2i", 0.1507, 0.795, 0.9114], ["N", "2i", 0.1554, 0.4179, 0.0721], ["N", "2i", 0.1889, 0.1044, 0.0732], ["S", "2i", 0.2869, 0.2849, 0.8848]], "relaxed_in": "r²SCAN+rVV10", "starting_structure": "a measured one from the Crystallography Open Database"}, "values": {"mean_charges_e": {"C": 0.2, "H": 0.22, "O": -1.35, "N": -1.13, "S": 3.38}, "charges_of_unlike_sites_e": {"C1": -0.03, "C2": -0.03, "C3": 1.83, "C4": 0.36, "C5": -0.02, "C6": 0.0, "C7": -0.05, "C8": -0.2, "C9": -0.05, "C10": 0.52, "C11": -0.04, "C12": 0.5, "C13": -0.02, "C14": -0.01, "H1": 0.09, "H2": 0.07, "H3": 0.5, "H4": 0.07, "H5": 0.5, "H6": 0.08, "H7": 0.49, "H8": 0.51, "H9": 0.06, "H10": 0.51, "H11": 0.48, "H12": 0.04, "H13": 0.07, "H14": 0.1, "H15": 0.08, "H16": 0.05, "H17": 0.07, "O1": -1.42, "O2": -1.16, "O3": -1.41, "O4": -1.41, "N1": -0.51, "N2": -1.34, "N3": -1.34, "N4": -1.31}, "mean_basin_volumes_Å3": {"C": 10.2, "H": 5.0, "O": 17.0, "N": 16.3, "S": 5.1}}, "ground_state": {"method": "r²SCAN+rVV10", "program": "our DFT code", "energy_above_hull_meV_per_atom": 194, "magnetic_order": "none"}, "notes_on_the_results": {"notes": ["The basins leave out 2% of the cell, where the density is under 0.001 electrons per bohr³."]}, "run_times": {"this_property": ["Our DFT code, r²SCAN+rVV10 single point with Bader charges (80 atoms, 60 k-points): 42 s on 16 vCPUs (AMD EPYC)."]}}